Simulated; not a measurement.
{"material": "R3m NiS(11-20) on P-6m2 MoC(10-10)", "family": "joints between two conductors", "design": {"substrate": "MoC", "film": "NiS", "fit": 1}, "method": "One abrupt interface between two stoichiometric slabs in vacuum, at 0 K, with the film strained to the substrate. Indices are on the axes of each space group's standard setting. Each crystal was relaxed beforehand in r²SCAN+rVV10 in VASP. The learned potential PET-MAD ranked its faces and endings, and with D3 chose the arrangement, and but for magnetic metals and some other magnets set the film's thinning and inner displacements and each slab's far face, which DFT holds as they are. r²SCAN+rVV10 in our DFT code (PAW, 480 eV, dipole correction) relaxed up to 6 Å on each side of the interface, and the same atoms of each slab alone, for up to three pairs of endings. The values are those of the pair whose joined cell has the lowest energy in that DFT, once their unlike far faces are allowed for. The joined cells have the same atoms, and what one far face costs more than another is taken from single points of the same method, on slabs as wide as one repeat of the ending, which have those far faces, as the potential relaxed them, under the same top.", "check_against_measurements": {"summary": "The works were compared with published values for 30 pairs. The 6 pairs of solid elements, whose values rest on estimated surface energies, were 0.27 J/m² off (root mean square), but the 24 of a metal on a carbide, nitride or boride, mostly measured as liquid drops and then raised by 28% (the median by which the solid metals' calculated surface energies exceed their liquids' measured surface tensions), were 1.3 J/m² too high on average, and their differences hardly beat predicting none (1.15 against 1.26 J/m²). The work functions of 41 faces, nearly all of elements, were 0.31 eV off, and 0.11 eV too low on average. Works between other compounds, and the distance, are unchecked. About a fifth of the library was added after this comparison: most of its magnets, ordered alloys and semimetals, every crystal of over 24 atoms, and those with Pr, Nd or a noble gas.", "properties": {"work of separation": {"bar": "missed, with an error in a change of 1.18 J/m², against a bar of 0.45 and 1.44 for predicting no change", "least_change_taken_as_resolved": "1.45 J/m²"}, "contact potential": {"bar": "missed, with an error in a change of 0.41 eV, against a bar of 0.30 and 0.82 for predicting no change", "least_change_taken_as_resolved": "0.45 eV"}}}, "warnings": ["Nothing tests how far the two crystals would react in time, or whether this interface could be grown. Other faces, endings or oxygen contents can give very different values."], "caution": "Some of these results are doubtful; see the notes after them.", "substrate": {"formula": "MoC", "space_group": "P-6m2", "lattice_lengths_A": [2.909, 2.909, 2.82], "face": "(10-10)", "cells_in_the_ending": 1, "outer_planes_before_relaxing": "C, Mo at 0.8 Å, C at 2.5 Å", "on_the_relaxed_bare_face": "each element's outermost atom lies at a depth of 0.0 Å for C and 0.6 Å for Mo", "bare_work_function_eV": 5.4}, "film": {"formula": "NiS", "space_group": "R3m", "lattice_lengths_A": [9.471, 9.471, 3.118], "face": "(11-20)", "cells_in_the_ending": 1, "outer_planes_before_relaxing": "NiS, Ni at 1.2 Å, S at 1.6 Å", "on_the_relaxed_bare_face": "each element's outermost atom lies at a depth of 0.0 Å for S and 0.8 Å for Ni", "note": "The lattice lengths are the unstrained crystal's, and the bare levels the strained film's.", "bare_work_function_eV": 5.28}, "fit": "3 cells of NiS(11-20) on 6 of MoC(10-10), in 49.2 Å² and 114 atoms; the film is strained by +0.8% and −4.5% in the plane and +2.0% along its normal", "values": {"work_of_separation_J_per_m2": 2.43, "shortest_distance_across_A": 1.73, "contact_potential_eV": -0.12}, "standard_errors": {}, "definitions": {"work_of_separation_J_per_m2": "The energy to part the interface into two relaxed slabs, with the film still strained.", "shortest_distance_across_A": "The shortest distance between an atom of the substrate and one of the film.", "contact_potential_eV": "The film's work function less the substrate's, on the bare faces that join."}, "search": ["the learned potential PET-MAD, with D3's dispersion, relaxed 30 placings of 3 pairs of endings, and has a work of separation of 2.25 J/m² for this one", "MoC ends, before relaxing and in one cell of its face, in C, Mo at 0.8 Å, C at 2.5 Å", "NiS ends, before relaxing and in one cell of its face, in NiS, Ni at 1.2 Å, S at 1.6 Å"], "other_endings": ["in the same DFT with NiS ending in Ni, S at 0.3 Å, S at 1.9 Å, Ni at 2.2 Å, which ranks 0.19 J/m² behind: contact potential +0.10 eV and work of separation 2.49 J/m², with a bare work function of 5.51 eV for NiS and S–C nearest across (its joined cell's furthest atom, of S, moved 0.88 Å; less sure, for a rearranged bare slab)", "in the same DFT with NiS ending in S, Ni at 0.3 Å, NiS at 1.6 Å, Ni at 2.8 Å, which ranks 0.41 J/m² behind: contact potential −0.08 eV and work of separation 1.96 J/m², with a bare work function of 5.32 eV for NiS and S–C nearest across (its joined cell's furthest atom, of S, moved 0.54 Å)"], "bonding": "shortest distance across 1.73 Å (S–C, the film's atom first); contacts within 1.17 times their covalent radii and 0.7 Å of both atoms' shortest: S–C 6.1 per nm² at 1.73–1.77 Å, Ni–C 10.2 per nm² at 1.97–2.20 Å, Ni–Mo 6.1 per nm² at 2.62–2.64 Å", "structure": {"cell_A": [[0.0, 5.818, 0.0], [-8.459, -2.909, 0.0], [0.0, 0.0, 38.4]], "symbols": "Mo C Mo C Mo C Mo C Mo C Mo C Mo C Mo C Mo C Mo C Mo C Mo C Mo C Mo C Mo C Mo C Mo C Mo C Mo C Mo C Mo C Mo C Mo C Mo C Mo C Mo C Mo C Mo C Mo C Mo C Ni S S Ni Ni S Ni S S Ni Ni S Ni S S Ni Ni S Ni S S Ni Ni S Ni S S Ni Ni S Ni S S Ni Ni S Ni S S Ni Ni S Ni S S Ni Ni S Ni S S Ni Ni S", "substrate_atoms": 60, "positions_from_the_learned_potential_A": [[-5.64, 2.9, 6.53], [-4.23, 1.45, 7.23], [-5.64, 1.45, 8.95], [-4.23, 0.0, 9.79], [-5.64, 2.91, 11.47], [-4.23, 1.45, 12.31], [-5.63, 1.46, 13.99], [-4.24, 0.0, 14.82], [-5.66, -0.01, 16.5], [-4.2, 1.35, 17.34], [-5.64, -0.0, 6.53], [-4.23, 4.36, 7.23], [-5.64, -1.45, 8.95], [-4.23, 2.91, 9.79], [-5.64, -0.0, 11.47], [-4.23, -1.45, 12.31], [-5.63, -1.45, 13.99], [-4.21, 2.88, 14.83], [-5.63, 2.88, 16.49], [-4.18, 4.31, 17.16], [-2.82, 2.9, 6.53], [-1.41, 1.45, 7.23], [-2.82, 1.45, 8.95], [-1.41, 0.0, 9.79], [-2.82, 2.91, 11.47], [-1.41, 1.45, 12.31], [-2.82, 1.45, 13.98], [-1.42, 0.01, 14.8], [-2.8, -0.03, 16.47], [-1.34, 1.44, 17.32], [-2.82, -0.0, 6.53], [-1.41, 4.36, 7.23], [-2.82, 4.36, 8.95], [-1.41, 2.91, 9.79], [-2.82, -0.0, 11.47], [-1.41, 4.36, 12.31], [-2.82, 4.35, 13.99], [-1.42, 2.9, 14.83], [-2.8, 2.89, 16.53], [-1.44, 4.38, 17.3], [-0.0, 2.9, 6.53], [-7.05, -1.46, 7.23], [-0.0, 1.45, 8.95], [-7.05, 2.91, 9.79], [0.0, 2.91, 11.47], [-7.05, -1.45, 12.31], [-8.46, -1.44, 13.98], [-7.04, 2.92, 14.8], [-0.0, 5.81, 16.44], [-7.08, -1.42, 17.14], [-0.0, 5.81, 6.53], [-7.05, 1.45, 7.23], [-0.0, 4.36, 8.95], [-7.05, 0.0, 9.79], [0.0, 5.82, 11.47], [-7.05, 1.45, 12.31], [-0.0, 4.37, 13.98], [-7.05, 0.01, 14.82], [-0.01, 2.97, 16.49], [-7.08, 1.56, 17.33], [-5.92, 3.68, 31.27], [-7.76, -1.31, 31.87], [-4.13, 2.84, 30.28], [-5.09, 0.67, 29.88], [-5.73, 2.81, 28.59], [-6.18, -0.83, 28.57], [-5.07, 0.76, 27.33], [-4.24, 2.8, 26.96], [-7.06, -1.08, 25.41], [-5.04, 3.67, 25.04], [-5.81, -0.11, 23.79], [-3.33, 3.1, 23.71], [-5.04, 3.72, 22.43], [-7.06, -1.16, 22.06], [-4.51, 3.35, 20.23], [-4.99, 1.32, 20.71], [-6.23, 2.64, 19.04], [-6.55, -1.04, 18.74], [-3.11, 4.65, 31.27], [-4.94, -0.34, 31.87], [-1.31, 3.81, 30.28], [-2.27, 1.64, 29.88], [-2.91, 3.78, 28.59], [-3.36, 0.14, 28.57], [-2.25, 1.73, 27.33], [-1.42, 3.77, 26.96], [-4.24, -0.11, 25.41], [-2.22, 4.64, 25.04], [-2.92, 0.9, 23.79], [-0.5, 4.03, 23.78], [-2.21, 4.7, 22.49], [-4.23, 0.02, 22.23], [-1.6, 3.89, 20.45], [-2.71, 2.11, 19.92], [-3.05, 4.38, 18.73], [-3.89, 0.64, 18.95], [-0.29, 5.62, 31.27], [-2.12, 0.63, 31.87], [-6.95, 1.87, 30.28], [-7.91, -0.3, 29.88], [-0.09, 4.75, 28.59], [-0.54, 1.11, 28.57], [-7.89, -0.21, 27.33], [-7.06, 1.83, 26.96], [-1.42, 0.86, 25.41], [-7.86, 2.71, 25.04], [-0.09, 1.85, 23.76], [-6.14, 2.11, 23.77], [-7.93, 2.68, 22.51], [-1.39, 0.93, 22.17], [-7.18, 1.6, 20.66], [-8.16, -0.24, 19.99], [-0.19, 4.74, 18.8], [-0.97, 1.13, 19.03]], "relaxed_positions_A": [[-5.64, 2.9, 6.53], [-4.23, 1.45, 7.23], [-5.64, 1.45, 8.95], [-4.23, 0.0, 9.79], [-5.64, 2.91, 11.47], [-4.23, 1.45, 12.31], [-5.64, 1.46, 13.99], [-4.23, -0.01, 14.82], [-5.65, -0.0, 16.49], [-4.19, 1.37, 17.31], [-5.64, -0.0, 6.53], [-4.23, 4.36, 7.23], [-5.64, -1.45, 8.95], [-4.23, 2.91, 9.79], [-5.64, 0.0, 11.47], [-4.23, -1.45, 12.31], [-5.64, -1.45, 13.99], [-4.22, 2.89, 14.82], [-5.63, 2.89, 16.49], [-4.17, 4.31, 17.11], [-2.82, 2.9, 6.53], [-1.41, 1.45, 7.23], [-2.82, 1.45, 8.95], [-1.41, 0.0, 9.79], [-2.82, 2.91, 11.47], [-1.41, 1.45, 12.31], [-2.82, 1.45, 13.98], [-1.4, -0.0, 14.81], [-2.81, -0.03, 16.46], [-1.35, 1.44, 17.31], [-2.82, -0.0, 6.53], [-1.41, 4.36, 7.23], [-2.82, 4.36, 8.95], [-1.41, 2.91, 9.79], [-2.82, 0.0, 11.47], [-1.41, 4.36, 12.31], [-2.82, 4.35, 13.98], [-1.4, 2.91, 14.83], [-2.81, 2.89, 16.49], [-1.44, 4.36, 17.27], [-0.0, 2.9, 6.53], [-7.05, -1.46, 7.23], [-0.0, 1.45, 8.95], [-7.05, 2.91, 9.79], [0.0, 2.91, 11.47], [-7.05, -1.45, 12.31], [-8.46, -1.45, 13.98], [-7.04, 2.92, 14.82], [-0.0, 5.81, 16.45], [-7.06, -1.41, 17.12], [-0.0, 5.81, 6.53], [-7.05, 1.45, 7.23], [-0.0, 4.36, 8.95], [-7.05, 0.0, 9.79], [0.0, 5.82, 11.47], [-7.05, 1.45, 12.31], [0.0, 4.36, 13.98], [-7.04, 0.02, 14.83], [-0.01, 2.96, 16.49], [-7.09, 1.55, 17.32], [-6.04, 3.71, 31.22], [-7.88, -1.28, 31.83], [-4.25, 2.88, 30.24], [-5.21, 0.7, 29.84], [-5.85, 2.84, 28.55], [-6.29, -0.8, 28.53], [-5.19, 0.79, 27.29], [-4.36, 2.83, 26.92], [-7.18, -1.05, 25.36], [-5.16, 3.71, 25.0], [-5.9, -0.07, 23.76], [-3.44, 3.12, 23.69], [-5.16, 3.76, 22.43], [-7.18, -1.12, 22.05], [-4.54, 3.29, 20.25], [-5.06, 1.22, 20.6], [-6.24, 2.62, 19.04], [-6.6, -1.1, 18.75], [-3.22, 4.68, 31.22], [-5.06, -0.31, 31.83], [-1.43, 3.84, 30.24], [-2.39, 1.67, 29.84], [-3.03, 3.81, 28.55], [-3.47, 0.17, 28.53], [-2.37, 1.76, 27.29], [-1.54, 3.8, 26.92], [-4.36, -0.08, 25.36], [-2.34, 4.68, 25.0], [-3.05, 0.92, 23.77], [-0.62, 4.06, 23.73], [-2.34, 4.72, 22.46], [-4.34, 0.02, 22.19], [-1.66, 3.88, 20.44], [-2.71, 2.01, 20.03], [-3.03, 4.29, 18.71], [-3.92, 0.62, 18.89], [-0.4, 5.65, 31.22], [-2.24, 0.66, 31.83], [-7.07, 1.91, 30.24], [-8.03, -0.27, 29.84], [-0.21, 4.78, 28.55], [-0.65, 1.14, 28.53], [-8.01, -0.18, 27.29], [-7.18, 1.86, 26.92], [-1.54, 0.89, 25.36], [-7.98, 2.74, 25.0], [-0.23, 1.87, 23.72], [-6.25, 2.14, 23.74], [-8.02, 2.7, 22.48], [-1.53, 0.95, 22.11], [-7.23, 1.6, 20.65], [-8.19, -0.27, 20.03], [-0.19, 4.68, 18.8], [-1.0, 1.12, 19.01]], "largest_force_eV_per_A": 0.054}, "notes_on_the_results": {"warnings": ["The comparison with measurements ranked the pairs of endings by their works of separation less the learned potential's costs of cutting their faces, and wasn't repeated with this ranking."]}, "run_times": ["structure search with the learned potential PET-MAD and D3 (114 atoms): 200 s on 16 vCPUs (AMD EPYC).", "r²SCAN+rVV10 relaxation of a slab in our DFT code, 7 runs (54 to 114 atoms): 51 to 390 s each on 16 vCPUs (Intel Xeon).", "r²SCAN+rVV10 single point of a slab in our DFT code, 7 runs (54 to 114 atoms): 65 to 381 s each on 16 vCPUs (Intel Xeon).", "r²SCAN+rVV10 single points of two or three slabs that differ in their far faces, for the ranking, in our DFT code, 2 runs (18 to 24 atoms): 179 to 191 s each on 16 vCPUs (Intel Xeon)."]}